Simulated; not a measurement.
{"title": "Electromigration barriers: the Ti vacancy on TiSi2(021)", "crystal": {"formula": "TiSi2", "structure": "C49", "space group": "Cmcm (63)", "r²SCAN conventional cell's edges in Å, and its angles": [3.527, 13.514, 3.565, 90.0, 90.0, 90.0]}, "face": "An ideal cut, bare and relaxed, with no search for a reconstruction or segregation. It has Si outermost. Of this plane's 6 ideal cuts it's the lowest in r²SCAN, at the exact composition. Of the 5 densest lattice planes that were compared, this has the lowest r²SCAN surface energy, as the mean of a cut's two sides. Those cuts are all between whole layers. A face with only part of its top layer wasn't among them, and can be lower.", "method": "Plane-wave PAW DFT, in a periodic slab of 216 atoms, 8.6 Å thick, with its lowest layers held, about 15 Å of vacuum and a dipole correction, at the perfect crystal's lattice at 0 K, with no spin–orbit coupling or zero-point energy. The learned potential PET-MAD proposed the starting structures, and gives none of the values. Structures and vibrations are r²SCAN's, without spin, with 0.25 eV of Gaussian smearing and k-points about 0.17 Å⁻¹ apart. Energies are single points on an interpolated mesh that is twice as fine, extrapolated from 0.15 eV of smearing to none, each with a search for lower electronic and magnetic states at 0.30 Å⁻¹. PBEsol and RPBE take those structures, scaled to their own volumes of the crystal. The smooth cutoff's middle is 360 eV in r²SCAN and 360 eV in the others. In our usual cell, of 90 sites, the defect came too near its own image, so the whole search was repeated in this wider one. The runs below include every cell's, and our tests of size began from the usual cells. The chemical potentials come from a bulk cell of 108 sites. The vibrations of the saddle of hop 12 were run separately, in 46 minutes on an H100, and aren't among its listed runs.", "lab_check": "This method missed its lab check. The main method differed from 11 measured barriers of a metal's own adatom, on faces of Al, Cu, Ir, Rh and W, by 22% on average (9 too high), and gave no value for 1 more. Our limit for passing is 20%. Vacancies, formation energies and compounds' faces are unchecked.", "our_tests": "In r²SCAN, on pure metals, larger slabs moved 47 defects' easiest barriers on average by 5% of their mean size (0.29 eV at most, and 8 by over 10%), their formation energies by 10% (0.22 eV, and 22), and 39 activation energies by 4% (0.28 eV, and 7). Denser k-points moved barriers and activation energies by under 1% on average, and δD's prefactor by up to twofold. Compounds' faces weren't tested so. A search can miss a lower form or route. ", "about": "As this defect travels it carries 1 Ti atom the other way. A migration barrier is the highest saddle of the lowest route found on which the defect advances without end, over the lowest form that has the same atoms, which needn't lie on that route. How much it carries depends on its number too, so the activation energy adds its formation energy, with atoms taken from or given to the bulk. That is an effective energy at 300 °C, with the chemical potentials that the bulk's single defects set at the exact composition. δD is its number per area in equilibrium, with its vibrations' entropy, times its diffusion coefficient and an atom's volume, on a terrace with no steps or thermal expansion. Neither δD nor the activation energy is given where it forms for under 0.15 eV in this slab, since a face with so cheap a defect wouldn't stay as it was cut. Rates are from classical harmonic transition-state theory, with the forms in equilibrium with each other, and are poor for barriers under about 0.15 eV. All methods use r²SCAN's vibrations of all the free atoms, in which any mode under 1.0 THz counts as that, but for a saddle's unstable one. Diffusion is that of a walk on the listed hops. A hop with no prefactor of its own takes that of r²SCAN's limiting one, and a form with no vibrations of its own takes the entropy of r²SCAN's lowest. The walk's count of parallel paths can be threefold off. The temperatures stand for a working chip, an accelerated test and the hottest step in making its wiring, at zero pressure. The current's force isn't calculated here. Lengths are in Å, volumes in Å³, charges in e and moments in μB. Bader charges are rough, and are left out where the program found their basins unstable. In r²SCAN the Ti vacancy on (021) rests at 0 K as Si vacancy, Ti vacancy and Si adatom, which is 0.61 eV lower, and its barrier counts from there.", "search": {"about": "The potential tried hops of near atoms of either element into an empty site, and of two in a chain where one alone fell back. The defect had to stay within about 5 Å across, with at most three further misplaced atoms or empty sites, and no deeper than 1.6 Å. It sought no saddle over 7 eV. r²SCAN screened the likely hops by single points, and refined the lowest routes by climbing-image elastic bands.", "on the potential": {"forms": 60, "elastic bands": 355}, "in r²SCAN": {"single points": 38, "relaxations": 16, "elastic bands": 21}}, "effective formation energy of its lowest form, eV": {"r²SCAN": 0.62, "PBEsol": 0.79, "RPBE": 0.6, "spread": "0.19 eV, or 29% of their mean size"}, "supercell": [[10.5808, 15.2797, 0.0], [-10.5808, 15.2797, 0.0], [0.0, 0.0, 24.0]], "top layers of the clean face, in r²SCAN": {"Si": {"mean Bader charge": -0.55}, "Ti": {"mean Bader charge": 1.32}}, "forms, with energies over each method's lowest": [{"form": 1, "energy, eV": {"r²SCAN": 0.0, "PBEsol": 0.0, "RPBE": 0.0}, "in r²SCAN": {"parts": [{"part": "Si vacancy", "site's depth under the top": 0.0, "neighbours": {"Si": "1 at 2.09, 1 at 4.14", "Ti": "1 at 2.71, 1 at 2.72, 1 at 2.74"}, "neighbours in the perfect cell": {"Si": "1 at 2.31", "Ti": "2 at 2.62, 2 at 2.69"}, "neighbours' mean Bader charges": {"Si": -0.49, "Ti": 1.31}}, {"part": "Ti vacancy", "site's depth under the top": 1.0, "neighbours": {"Si": "1 at 2.15, 2 at 2.42, 1 at 2.55, 1 at 2.57, 2 at 2.59, 1 at 2.75", "Ti": "1 at 3.26"}, "neighbours in the perfect cell": {"Si": "2 at 2.59, 3 at 2.63, 1 at 2.64, 2 at 2.66", "Ti": "1 at 3.23"}, "neighbours' mean Bader charges": {"Si": -0.43, "Ti": 1.31}}, {"part": "Si adatom", "height over the top": 0.22, "straight beneath": "Ti, 7.8 down", "neighbours": {"Si": "1 at 2.35, 2 at 2.44, 1 at 2.64", "Ti": "1 at 2.54"}, "Bader charge": -0.2}], "the parts' distances from each other": [2.62, 4.14, 2.15], "structure": {"elements, in order": "Si60Ti24Si84Ti47", "positions": [[-5.2904, 18.3259, 6.5], [-5.2904, 15.1996, 6.866], [-5.2904, 22.0146, 8.4463], [-5.2904, 18.8883, 8.8123], [-5.2904, 16.6622, 9.6532], [-3.5269, 10.686, 6.5], [-3.5269, 7.5597, 6.866], [-3.5269, 14.3747, 8.4463], [-3.5269, 11.2484, 8.8123], [-3.5269, 9.0223, 9.6532], [-1.7635, 18.3259, 6.5], [-1.7635, 15.1996, 6.866], [-1.7635, 22.0146, 8.4463], [-1.7635, 18.8883, 8.8123], [-1.7635, 16.6622, 9.6532], [0.0, 25.9657, 6.5], [0.0, 22.8394, 6.866], [0.0, 29.6544, 8.4463], [0.0, 26.5281, 8.8123], [0.0, 24.302, 9.6532], [0.0, 10.686, 6.5], [0.0, 7.5597, 6.866], [0.0, 14.3747, 8.4463], [0.0, 11.2484, 8.8123], [0.0, 9.0223, 9.6532], [1.7635, 18.3259, 6.5], [1.7635, 15.1996, 6.866], [1.7635, 22.0146, 8.4463], [1.7635, 18.8883, 8.8123], [1.7635, 16.6622, 9.6532], [-7.0539, 10.686, 6.5], [3.5269, 22.8394, 6.866], [-7.0539, 14.3747, 8.4463], [-7.0539, 11.2484, 8.8123], [3.5269, 24.302, 9.6532], [1.7635, 3.0462, 6.5], [-8.8173, 15.1996, 6.866], [1.7635, 6.7349, 8.4463], [1.7635, 3.6086, 8.8123], [-8.8173, 16.6622, 9.6532], [3.5269, 10.686, 6.5], [3.5269, 7.5597, 6.866], [3.5269, 14.3747, 8.4463], [3.5269, 11.2484, 8.8123], [3.5269, 9.0223, 9.6532], [5.2904, 18.3259, 6.5], [5.2904, 15.1996, 6.866], [5.2904, 22.0146, 8.4463], [5.2904, 18.8883, 8.8123], [5.2904, 16.6622, 9.6532], [7.0539, 10.686, 6.5], [-3.5269, 22.8394, 6.866], [7.0539, 14.3747, 8.4463], [7.0539, 11.2484, 8.8123], [-3.5269, 24.302, 9.6532], [-1.7635, 3.0462, 6.5], [8.8173, 15.1996, 6.866], [-1.7635, 6.7349, 8.4463], [-1.7635, 3.6086, 8.8123], [8.8173, 16.6622, 9.6532], [-3.5269, 20.2562, 7.5185], [-3.5269, 16.958, 7.7938], [-1.7635, 12.6163, 7.5185], [-1.7635, 9.3181, 7.7938], [0.0, 20.2562, 7.5185], [0.0, 16.958, 7.7938], [1.7635, 27.896, 7.5185], [1.7635, 24.5978, 7.7938], [1.7635, 12.6163, 7.5185], [1.7635, 9.3181, 7.7938], [3.5269, 20.2562, 7.5185], [3.5269, 16.958, 7.7938], [-5.2904, 12.6163, 7.5185], [-5.2904, 9.3181, 7.7938], [-7.0539, 20.2562, 7.5185], [-7.0539, 16.958, 7.7938], [5.2904, 12.6163, 7.5185], [5.2904, 9.3181, 7.7938], [7.0539, 20.2562, 7.5185], [7.0539, 16.958, 7.7938], [-1.7635, 27.896, 7.5185], [-1.7635, 24.5978, 7.7938], [0.0, 4.9765, 7.5185], [0.0, 1.6783, 7.7938], [-3.5191, 21.1847, 10.0379], [-5.2898, 20.4365, 11.6485], [-5.2868, 17.2439, 11.9764], [-3.6024, 22.6778, 13.0499], [-3.535, 19.606, 13.2755], [-5.3712, 18.7721, 14.6958], [-5.2996, 15.3252, 15.1341], [-1.7643, 13.533, 10.0388], [-3.5264, 12.7249, 11.6299], [-3.528, 9.6486, 12.0012], [-1.7608, 15.0778, 12.8325], [-1.7642, 11.8419, 13.2822], [-3.5253, 11.1384, 14.814], [-3.5301, 7.6718, 15.1252], [0.0021, 21.176, 10.0344], [-1.7461, 20.3719, 11.6162], [-1.7655, 17.2972, 12.0057], [0.0118, 22.7258, 12.8119], [0.0168, 19.4716, 13.2785], [-1.7825, 18.7998, 14.7752], [-1.7702, 15.3308, 15.1276], [-8.8186, 13.5309, 10.0371], [-0.0022, 27.9957, 11.6249], [0.0193, 24.9374, 11.9887], [-8.8269, 15.0511, 12.8284], [1.7709, 27.1159, 13.2829], [-0.0092, 26.3901, 14.7843], [-0.0466, 22.9712, 15.1162], [1.7644, 13.5276, 10.0361], [-0.0004, 12.7247, 11.6264], [0.0008, 9.6563, 12.0071], [1.7645, 15.0646, 12.8236], [1.7519, 11.8266, 13.274], [-0.0016, 11.1271, 14.8106], [-0.0101, 7.6684, 15.1304], [3.529, 21.1688, 10.0347], [1.7696, 20.3641, 11.6222], [1.7656, 17.2831, 11.9994], [3.5289, 22.7092, 12.8252], [3.5278, 19.4799, 13.2786], [1.7766, 18.7806, 14.8151], [1.7642, 15.3067, 15.1198], [-5.2896, 13.5335, 10.0398], [-7.0533, 12.7229, 11.6284], [3.5333, 24.9268, 12.0001], [-5.2872, 15.0547, 12.8357], [-5.2885, 11.8414, 13.282], [-7.0472, 11.1334, 14.8128], [3.5258, 22.9519, 15.1224], [3.526, 5.9025, 10.0149], [1.7314, 5.1003, 11.5819], [-8.8316, 17.2579, 11.9881], [3.662, 7.3142, 12.8621], [-7.1022, 19.4669, 13.1282], [1.8387, 3.4524, 14.7754], [-8.8273, 15.3017, 15.1263], [5.2899, 13.5171, 10.0384], [3.5267, 12.7087, 11.6256], [3.5079, 9.571, 12.0042], [5.2914, 15.063, 12.8263], [5.2831, 11.8329, 13.2724], [3.514, 11.1287, 14.7907], [3.7298, 5.2011, 15.3402], [-3.5262, 5.889, 10.0374], [5.292, 20.362, 11.627], [5.2899, 17.2814, 12.0021], [-3.5267, 7.4319, 12.8283], [7.0528, 19.4754, 13.2876], [5.2849, 18.7729, 14.8096], [5.2924, 15.3027, 15.1238], [8.8129, 13.5228, 10.0385], [7.049, 12.7027, 11.6283], [-3.5242, 24.8319, 11.9981], [8.8045, 15.0539, 12.8308], [-1.7675, 27.1097, 13.2666], [7.0562, 11.0677, 14.7668], [-6.9383, 22.9083, 15.179], [-0.0146, 5.8982, 10.0285], [-1.767, 5.0835, 11.632], [8.8088, 17.27, 12.0026], [-0.0064, 7.4408, 12.8252], [-0.0036, 4.1969, 13.3183], [-1.7707, 3.4898, 14.8184], [8.8048, 15.2955, 15.1279], [-3.5381, 18.6219, 10.6907], [-7.0559, 15.3049, 10.9891], [-3.5325, 16.9298, 13.8623], [-1.7643, 10.9625, 10.6668], [-5.2882, 7.667, 10.9828], [-1.7667, 9.243, 13.8405], [-3.5248, 13.6719, 14.1021], [0.0038, 18.5981, 10.6612], [-3.5273, 15.312, 10.9911], [0.0064, 16.8766, 13.8311], [-1.6791, 21.2904, 14.044], [1.7701, 26.2424, 10.6617], [-1.7804, 22.9501, 11.0049], [1.7704, 24.5186, 13.8322], [-0.0076, 28.9273, 14.098], [1.7626, 10.9563, 10.6656], [-1.7634, 7.6704, 10.9825], [1.7642, 9.2116, 13.8613], [-0.0026, 13.6592, 14.0973], [3.5282, 18.5993, 10.6653], [-0.0023, 15.3102, 10.9828], [3.5238, 16.8791, 13.8375], [1.7583, 21.3087, 14.0899], [-5.2882, 10.9636, 10.665], [1.7675, 22.9491, 10.9789], [-5.2886, 9.2407, 13.839], [-7.056, 13.6652, 14.0987], [-7.0485, 18.6114, 10.6667], [-0.0031, 0.0243, 10.9879], [-7.0689, 16.8921, 13.8123], [1.7289, 6.0347, 14.0106], [5.2856, 10.9344, 10.6821], [1.7738, 7.6715, 10.9929], [5.2613, 9.2599, 13.8286], [3.5229, 13.6524, 14.092], [7.054, 18.5979, 10.6677], [3.528, 15.2997, 10.9824], [7.0488, 16.8758, 13.8419], [5.2898, 21.299, 14.0964], [-1.7668, 26.2292, 10.6685], [5.3091, 7.6733, 10.9792], [-1.7413, 24.5443, 13.794], [7.0475, 13.6406, 14.0945], [-0.0058, 3.3185, 10.6735], [7.0515, 15.2979, 10.9827], [-0.0202, 1.5879, 13.8567], [-1.765, 6.0207, 14.0976]]}}}, {"form": 2, "energy, eV": {"r²SCAN": 0.61, "PBEsol": 0.65, "RPBE": 0.54}, "in r²SCAN": {"parts": [{"part": "Ti vacancy", "site's depth under the top": 1.0}], "other atoms far off any site, with that distance": [["Si", 1.86]]}}, {"form": 3, "energy, eV": {"r²SCAN": 0.66, "PBEsol": 0.54, "RPBE": 0.57}, "in r²SCAN": {"parts": [{"part": "Ti vacancy", "site's depth under the top": 1.0}]}}, {"form": 4, "energy, eV": {"r²SCAN": 0.77, "PBEsol": 0.69, "RPBE": 0.68}, "in r²SCAN": {"parts": [{"part": "Ti vacancy", "site's depth under the top": 1.3}], "other atoms far off any site, with that distance": [["Si", 1.41], ["Si", 1.41]]}}, {"form": 5, "energy, eV": {"r²SCAN": 0.79, "PBEsol": 0.71, "RPBE": 0.73}, "in r²SCAN": {"parts": [{"part": "Ti vacancy", "site's depth under the top": 1.3}]}}, {"form": 6, "energy, eV": {"r²SCAN": 0.79, "PBEsol": 0.79, "RPBE": 0.73}, "in r²SCAN": {"parts": [{"part": "Ti vacancy", "site's depth under the top": 1.0}], "other atoms far off any site, with that distance": [["Si", 1.41]]}}, {"form": 7, "energy, eV": {"r²SCAN": 0.82, "PBEsol": 0.81, "RPBE": 0.75}, "in r²SCAN": {"parts": [{"part": "Ti vacancy", "site's depth under the top": 1.3}], "other atoms far off any site, with that distance": [["Si", 1.49]]}}, {"form": 8, "energy, eV": {"r²SCAN": 0.88, "PBEsol": 0.94, "RPBE": 0.77}, "in r²SCAN": {"parts": [{"part": "Si vacancy", "site's depth under the top": 0.3}, {"part": "Si on Ti's site", "site's depth under the top": 1.0}], "the parts' distances from each other, from an antisite's lattice site": [2.63], "other atoms far off any site, with that distance": [["Si", 1.16], ["Si", 0.73]]}}, {"form": 9, "energy, eV": {"r²SCAN": 2.21, "PBEsol": 2.02, "RPBE": 1.98}, "in r²SCAN": {"parts": [{"part": "Ti vacancy", "site's depth under the top": 1.3}, {"part": "Ti vacancy", "site's depth under the top": 1.0}, {"part": "Ti on Si's site", "site's depth under the top": 0.3}, {"part": "Si adatom", "height over the top": 0.32, "straight beneath": "Ti, 7.9 down", "neighbours": {"Si": "1 at 2.40, 1 at 2.46, 1 at 2.66, 1 at 2.67", "Ti": "1 at 2.51, 1 at 2.65"}}], "the parts' distances from each other, from an antisite's lattice site": [4.77, 2.77, 5.04, 2.63, 2.15, 2.28], "other atoms far off any site, with that distance": [["Si", 1.34], ["Si", 1.3], ["Ti", 0.86], ["Si", 0.74]]}}, {"form": 10, "energy, eV": {"r²SCAN": 2.26, "PBEsol": 2.23, "RPBE": 2.09}, "in r²SCAN": {"parts": [{"part": "Ti vacancy", "site's depth under the top": 1.3}, {"part": "Ti vacancy", "site's depth under the top": 1.0}, {"part": "Ti on Si's site", "site's depth under the top": 0.3}, {"part": "Si adatom", "height over the top": 0.32, "straight beneath": "Si, 2.3 down", "neighbours": {"Si": "1 at 2.30, 1 at 2.33", "Ti": "1 at 2.60, 1 at 2.89, 1 at 2.97"}}], "the parts' distances from each other, from an antisite's lattice site": [4.77, 2.77, 4.52, 2.63, 2.85, 1.86], "other atoms far off any site, with that distance": [["Si", 1.39], ["Ti", 0.84]]}}, {"form": 11, "energy, eV": {"r²SCAN": 2.29, "PBEsol": 2.24, "RPBE": 2.03}, "in r²SCAN": {"parts": [{"part": "Si vacancy", "site's depth under the top": 0.3}, {"part": "Si on Ti's site", "site's depth under the top": 1.0}], "the parts' distances from each other, from an antisite's lattice site": [2.63], "other atoms far off any site, with that distance": [["Si", 1.49], ["Si", 1.41], ["Ti", 1.16]]}}, {"form": 12, "energy, eV": {"r²SCAN": 2.36, "PBEsol": 2.38, "RPBE": 2.16}, "in r²SCAN": {"parts": [{"part": "Ti vacancy", "site's depth under the top": 1.0}, {"part": "Ti vacancy", "site's depth under the top": 1.0}, {"part": "Ti adatom", "height over the top": 0.2, "straight beneath": "Ti, 7.8 down", "neighbours": {"Si": "1 at 2.38, 1 at 2.46, 1 at 2.50, 1 at 2.56"}}], "the parts' distances from each other": [3.53, 2.48, 2.29], "other atoms far off any site, with that distance": [["Si", 0.69]]}}, {"form": 13, "energy, eV": {"r²SCAN": 2.38, "PBEsol": 2.39, "RPBE": 2.21}, "in r²SCAN": {"parts": [{"part": "Ti vacancy", "site's depth under the top": 1.0}], "other atoms far off any site, with that distance": [["Si", 1.62], ["Ti", 1.27]]}}], "hops, with energies likewise": [{"hop": 1, "from form": 6, "to form": 3, "moves": ["Si goes 1.4 Å, from off the sites to Si's site"], "saddle, eV": {"r²SCAN": 0.88, "PBEsol": 0.79, "RPBE": 0.78}}, {"hop": 2, "from form": 7, "to form": 5, "moves": ["Si goes 1.46 Å, from off the sites to Si's site"], "saddle, eV": {"r²SCAN": 0.88, "PBEsol": 0.81, "RPBE": 0.81}}, {"hop": 3, "from form": 3, "to form": 2, "moves": ["Si goes 1.9 Å, from Si's site to off the sites"], "saddle, eV": {"r²SCAN": 0.96, "PBEsol": 0.87, "RPBE": 0.85}}, {"hop": 4, "from form": 5, "to form": 4, "moves": ["Si goes 1.58 Å, from Si's site to off the sites", "Si goes 1.58 Å, from Si's site to off the sites"], "saddle, eV": {"r²SCAN": 0.97, "PBEsol": 0.76, "RPBE": 0.86}}, {"hop": 5, "from form": 3, "to form": 8, "moves": ["Si goes 2.78 Å, from Si's site to Ti's site", "Si goes 1.48 Å, from Si's site to off the sites"], "saddle, eV": {"r²SCAN": 1.33, "PBEsol": 1.32, "RPBE": 1.18}}, {"hop": 6, "from form": 8, "to form": 11, "moves": ["Si goes 1.98 Å, from Si's site to off the sites", "Ti goes 1.61 Å, from Ti's site to off the sites", "Si goes 1.4 Å, from Si's site to off the sites"], "saddle, eV": {"r²SCAN": 2.4, "PBEsol": 2.36, "RPBE": 2.13}}, {"hop": 7, "from form": 13, "to form": 2, "moves": ["Ti goes 1.74 Å, from off the sites to Ti's site"], "saddle, eV": {"r²SCAN": 2.43, "PBEsol": 2.4, "RPBE": 2.24}}, {"hop": 8, "from form": 13, "to form": 10, "moves": ["Si goes 0.95 Å, from Si's site to off the sites"], "saddle, eV": {"r²SCAN": 2.43, "PBEsol": 2.43, "RPBE": 2.24}}, {"hop": 9, "from form": 3, "to form": 12, "moves": ["Ti goes 2.26 Å, from Ti's site to off the sites", "Si goes 1.04 Å"], "saddle, eV": {"r²SCAN": 2.59, "PBEsol": 2.55, "RPBE": 2.38}, "r²SCAN Vineyard prefactor from form 1, THz": 2400.0, "note": "To within 0.15 Å, its saddle is also that of hop 10, and they share its rate in the diffusion."}, {"hop": 10, "from form": 3, "to form": 12, "moves": ["Ti goes 2.44 Å, from Ti's site to off the sites"], "saddle, eV": {"r²SCAN": 2.59, "PBEsol": 2.55, "RPBE": 2.38}, "r²SCAN Vineyard prefactor from form 1, THz": 2400.0, "note": "To within 0.15 Å, its saddle is also that of hop 9, and they share its rate in the diffusion."}, {"hop": 11, "from form": 9, "to form": 10, "moves": ["Si goes 1.25 Å, from off the sites to Si's site", "Si goes 1.14 Å, from Si's site to off the sites", "Si goes 1.09 Å, from off the sites to Si's site", "Si goes 1.05 Å", "Ti goes 1.01 Å, from off the sites to Si's site"], "saddle, eV": {"r²SCAN": 2.59, "PBEsol": 2.46, "RPBE": 2.36}}, {"hop": 12, "from form": 2, "to form": 6, "moves": ["Ti goes 3.34 Å, from Ti's site to Ti's site", "Si swings aside and back"], "saddle, eV": {"r²SCAN": 2.69, "PBEsol": 2.92, "RPBE": 2.54}, "r²SCAN Vineyard prefactor from form 1, THz": 4900.0}, {"hop": 13, "from form": 7, "to form": 9, "moves": ["Ti goes 2.4 Å, from Ti's site to off the sites", "Si goes 1.49 Å, from Si's site to off the sites", "Si goes 1.4 Å, from Si's site to off the sites", "Si goes 1.23 Å"], "saddle, eV": {"r²SCAN": 2.83, "PBEsol": 2.89, "RPBE": 2.64}}, {"hop": 14, "from form": 4, "to form": 11, "moves": ["Si goes 2.57 Å, from Si's site to Ti's site", "Ti goes 2.42 Å, from Ti's site to off the sites", "Si goes 1.31 Å, from Si's site to off the sites", "Si goes 1.29 Å, from off the sites to Si's site"], "saddle, eV": {"r²SCAN": 3.17, "PBEsol": 3.13, "RPBE": 2.86}, "r²SCAN Vineyard prefactor from form 1, THz": 560.0}], "directions": {"along [100]": {"the hops in one period of r²SCAN's route, each in some orientation and sense": [10, 9], "limiting hop": {"r²SCAN": 10, "PBEsol": 9, "RPBE": 10}, "migration barrier, eV": {"r²SCAN": 2.59, "PBEsol": 2.55, "RPBE": 2.38, "spread": "0.21 eV, or 8% of their mean size"}, "form 1 isn't on this route, whose barrier from its own lowest form is, in eV": {"r²SCAN": 1.93, "PBEsol": 2.02, "RPBE": 1.81}, "each method's limiting saddle over the plain Ti vacancy on (021), eV": {"r²SCAN": 1.97, "PBEsol": 1.91, "RPBE": 1.84}, "activation energy, with its formation, eV": {"r²SCAN": 3.21, "PBEsol": 3.35, "RPBE": 2.98, "spread": "0.37 eV, or 12% of their mean size"}, "rates": {"r²SCAN unstable mode, i THz": 2.4, "r²SCAN Vineyard prefactor from form 1, in the fixed cell, THz": 2400.0, "doubt": "This prefactor is over a hundred times our hops' median. Higher saddles tend to have larger ones, as they soften more of the vibrations. We haven't tested whether the harmonic approximation holds there, so these rates may be far off.", "prefactor in a method with another limiting hop or lowest form, from r²SCAN's vibrations of those, as used, THz": {"PBEsol": 2400.0}, "log10 of the passages over one such saddle each way, per second, over the number of defects in the lowest form": {"100 °C": {"r²SCAN": -19.6, "PBEsol": -19.1, "RPBE": -16.7, "spread": 2.9}, "300 °C": {"r²SCAN": -7.4, "PBEsol": -7.1, "RPBE": -5.5, "spread": 1.9}, "400 °C": {"r²SCAN": -4.0, "PBEsol": -3.7, "RPBE": -2.4, "spread": 1.6}}}, "log10 of the defect's own diffusion coefficient at 300 °C, in cm²/s": {"r²SCAN": -22.6, "PBEsol": -22.6, "RPBE": -20.9}, "log10 of δD, in cm³/s": {"100 °C": {"r²SCAN": -51.3, "PBEsol": -53.2, "RPBE": -48.3, "spread": 4.9}, "300 °C": {"r²SCAN": -36.0, "PBEsol": -37.5, "RPBE": -34.2, "spread": 3.3}, "400 °C": {"r²SCAN": -31.8, "PBEsol": -33.1, "RPBE": -30.2, "spread": 2.9}}, "doubts": ["Some of these results are doubtful; see the notes after them."], "limiting saddle, in r²SCAN": {"moving atoms": [{"element": "Ti", "off the straight line": 0.11, "neighbours": {"Si": "1 at 2.40, 1 at 2.51, 1 at 2.55, 1 at 2.63, 1 at 2.78"}, "Bader charge": 1.29}], "structure": {"elements, in order": "Si60Ti24Si84Ti47", "positions": [[-5.2904, 18.3259, 6.5], [-5.2904, 15.1996, 6.866], [-5.2904, 22.0146, 8.4463], [-5.2904, 18.8883, 8.8123], [-5.2904, 16.6622, 9.6532], [-3.5269, 10.686, 6.5], [-3.5269, 7.5597, 6.866], [-3.5269, 14.3747, 8.4463], [-3.5269, 11.2484, 8.8123], [-3.5269, 9.0223, 9.6532], [-1.7635, 18.3259, 6.5], [-1.7635, 15.1996, 6.866], [-1.7635, 22.0146, 8.4463], [-1.7635, 18.8883, 8.8123], [-1.7635, 16.6622, 9.6532], [0.0, 25.9657, 6.5], [0.0, 22.8394, 6.866], [0.0, 29.6544, 8.4463], [0.0, 26.5281, 8.8123], [0.0, 24.302, 9.6532], [0.0, 10.686, 6.5], [0.0, 7.5597, 6.866], [0.0, 14.3747, 8.4463], [0.0, 11.2484, 8.8123], [0.0, 9.0223, 9.6532], [1.7635, 18.3259, 6.5], [1.7635, 15.1996, 6.866], [1.7635, 22.0146, 8.4463], [1.7635, 18.8883, 8.8123], [1.7635, 16.6622, 9.6532], [-7.0539, 10.686, 6.5], [3.5269, 22.8394, 6.866], [-7.0539, 14.3747, 8.4463], [-7.0539, 11.2484, 8.8123], [3.5269, 24.302, 9.6532], [1.7635, 3.0462, 6.5], [-8.8173, 15.1996, 6.866], [1.7635, 6.7349, 8.4463], [1.7635, 3.6086, 8.8123], [-8.8173, 16.6622, 9.6532], [3.5269, 10.686, 6.5], [3.5269, 7.5597, 6.866], [3.5269, 14.3747, 8.4463], [3.5269, 11.2484, 8.8123], [3.5269, 9.0223, 9.6532], [5.2904, 18.3259, 6.5], [5.2904, 15.1996, 6.866], [5.2904, 22.0146, 8.4463], [5.2904, 18.8883, 8.8123], [5.2904, 16.6622, 9.6532], [7.0539, 10.686, 6.5], [-3.5269, 22.8394, 6.866], [7.0539, 14.3747, 8.4463], [7.0539, 11.2484, 8.8123], [-3.5269, 24.302, 9.6532], [-1.7635, 3.0462, 6.5], [8.8173, 15.1996, 6.866], [-1.7635, 6.7349, 8.4463], [-1.7635, 3.6086, 8.8123], [8.8173, 16.6622, 9.6532], [-3.5269, 20.2562, 7.5185], [-3.5269, 16.958, 7.7938], [-1.7635, 12.6163, 7.5185], [-1.7635, 9.3181, 7.7938], [0.0, 20.2562, 7.5185], [0.0, 16.958, 7.7938], [1.7635, 27.896, 7.5185], [1.7635, 24.5978, 7.7938], [1.7635, 12.6163, 7.5185], [1.7635, 9.3181, 7.7938], [3.5269, 20.2562, 7.5185], [3.5269, 16.958, 7.7938], [-5.2904, 12.6163, 7.5185], [-5.2904, 9.3181, 7.7938], [-7.0539, 20.2562, 7.5185], [-7.0539, 16.958, 7.7938], [5.2904, 12.6163, 7.5185], [5.2904, 9.3181, 7.7938], [7.0539, 20.2562, 7.5185], [7.0539, 16.958, 7.7938], [-1.7635, 27.896, 7.5185], [-1.7635, 24.5978, 7.7938], [0.0, 4.9765, 7.5185], [0.0, 1.6783, 7.7938], [-3.5223, 21.189, 10.01], [-5.3098, 20.4287, 11.6389], [-5.2997, 17.262, 11.9787], [-3.6456, 22.4958, 12.9843], [-3.4623, 19.3891, 13.0342], [-5.0966, 19.0655, 14.7417], [-5.307, 15.3534, 15.135], [-1.7667, 13.5355, 10.0385], [-3.5281, 12.726, 11.6331], [-3.5265, 9.6506, 11.9987], [-1.7698, 15.0713, 12.8365], [-1.7689, 11.8571, 13.2919], [-3.5292, 11.1473, 14.8151], [-3.5227, 7.688, 15.1219], [0.0156, 21.1764, 10.0026], [-1.7073, 20.4486, 11.638], [-1.7665, 17.2629, 11.9838], [-0.149, 22.5579, 12.8338], [-0.0191, 19.5282, 13.2598], [-1.6335, 18.5629, 14.8602], [-1.7599, 15.3835, 15.1307], [-8.8211, 13.5224, 10.0393], [-0.0077, 27.9789, 11.6338], [-0.0141, 24.838, 12.0126], [-8.8236, 15.0663, 12.833], [1.7614, 27.0971, 13.2795], [-0.0009, 26.3493, 14.7866], [-0.2432, 22.686, 15.1142], [1.7628, 13.5365, 10.0361], [-0.0031, 12.7298, 11.6278], [0.005, 9.6594, 12.0032], [1.7706, 15.0771, 12.821], [1.7522, 11.8532, 13.2684], [0.0059, 11.141, 14.8051], [0.0142, 7.7039, 15.1254], [3.5284, 21.1762, 10.0389], [1.7731, 20.3696, 11.6256], [1.7784, 17.3026, 11.9901], [3.5188, 22.7168, 12.8273], [3.5328, 19.4882, 13.2881], [1.7405, 18.8157, 14.7967], [1.7673, 15.3267, 15.1177], [-5.2924, 13.5327, 10.0406], [-7.0599, 12.7172, 11.6303], [3.5214, 24.9336, 12.0069], [-5.3018, 15.0656, 12.836], [-5.2905, 11.8473, 13.2861], [-7.0541, 11.1184, 14.8041], [3.5119, 22.9673, 15.1235], [3.5196, 5.8944, 10.0211], [1.7647, 5.0964, 11.6387], [-8.8126, 17.2832, 12.0034], [3.6401, 7.3205, 12.8314], [-7.0088, 19.544, 13.3021], [1.7998, 3.5305, 14.7952], [-8.8113, 15.3191, 15.1267], [5.2959, 13.5223, 10.0388], [3.5268, 12.717, 11.623], [3.4965, 9.5888, 11.9701], [5.3003, 15.0696, 12.8272], [5.2826, 11.8638, 13.274], [3.5001, 11.1405, 14.7865], [3.6955, 7.5571, 15.1278], [-3.5246, 5.8941, 10.0394], [5.2935, 20.3687, 11.6319], [5.2975, 17.2869, 12.0017], [-3.524, 7.4336, 12.8269], [7.0594, 19.4892, 13.2899], [5.2939, 18.7788, 14.8108], [5.2983, 15.318, 15.1219], [8.8182, 13.5151, 10.0398], [7.0579, 12.7011, 11.631], [-3.5244, 24.7808, 12.0162], [8.8229, 15.0621, 12.8289], [-1.7627, 27.0875, 13.2807], [7.0373, 11.1056, 14.784], [-4.4103, 22.7644, 15.258], [0.0028, 5.8948, 10.0416], [-1.7598, 5.0894, 11.633], [8.8223, 17.2815, 12.0014], [0.0143, 7.4459, 12.8306], [0.0105, 4.2112, 13.2981], [-1.7592, 3.5064, 14.8146], [8.8299, 15.3043, 15.125], [-3.5233, 18.6228, 10.6574], [-7.0577, 15.3055, 10.9855], [-3.5565, 16.8933, 13.8211], [-1.7632, 10.9645, 10.6698], [-5.2939, 7.6692, 10.987], [-1.7618, 9.2572, 13.8287], [-3.535, 13.689, 14.107], [-0.0021, 18.6173, 10.6785], [-3.5306, 15.3033, 10.9829], [0.0304, 16.8945, 13.7968], [-3.0344, 20.6827, 15.0052], [1.7571, 26.2292, 10.6694], [-1.7855, 22.9452, 10.9649], [1.7412, 24.5067, 13.8349], [0.0006, 28.9194, 14.0992], [1.7573, 10.9673, 10.6592], [-1.7565, 7.6688, 10.987], [1.7908, 9.2642, 13.833], [-0.0031, 13.6839, 14.1039], [3.5367, 18.6053, 10.6639], [0.0005, 15.308, 10.9821], [3.5303, 16.886, 13.8309], [1.7606, 21.3306, 14.1127], [-5.2919, 10.9617, 10.6691], [1.7435, 22.944, 11.0028], [-5.288, 9.247, 13.8329], [-7.0584, 13.6632, 14.1015], [-7.0516, 18.6168, 10.6848], [0.002, 0.0201, 10.9859], [-7.0469, 16.919, 13.8469], [1.7719, 6.061, 14.1249], [5.2926, 10.9383, 10.6826], [1.7748, 7.6664, 10.9982], [5.2311, 9.3012, 13.7643], [3.5289, 13.6747, 14.0988], [7.058, 18.6035, 10.6697], [3.5324, 15.3056, 10.9822], [7.0641, 16.8856, 13.8379], [5.2888, 21.3154, 14.1041], [-1.7677, 26.2106, 10.68], [5.3008, 7.6614, 10.9549], [-1.7848, 24.4554, 13.8768], [7.063, 13.6516, 14.1008], [0.0034, 3.324, 10.6726], [7.0585, 15.2988, 10.9844], [0.0047, 1.6066, 13.838], [-1.7543, 6.0408, 14.1032]]}}, "notes_on_the_results": {"doubts": ["Hop 9's Vineyard prefactor from form 1 is 2400 THz, about a hundredfold or more from our hops' median. We haven't tested whether the harmonic approximation holds there, so the rates or diffusion that rest on it, in PBEsol, may be far off."]}}, "across [100]": {"the hops in one period of r²SCAN's route, each in some orientation and sense": [14, 6, 5, 3, 7, 8, 11, 13, 2, 4], "limiting hop": {"r²SCAN": 14, "PBEsol": 14, "RPBE": 14}, "migration barrier, eV": {"r²SCAN": 3.17, "PBEsol": 3.13, "RPBE": 2.86, "spread": "0.30 eV, or 10% of their mean size"}, "form 1 isn't on this route, whose barrier from its own lowest form is, in eV": {"r²SCAN": 2.55, "PBEsol": 2.59, "RPBE": 2.32}, "each method's limiting saddle over the plain Ti vacancy on (021), eV": {"r²SCAN": 2.55, "PBEsol": 2.48, "RPBE": 2.32}, "activation energy, with its formation, eV": {"r²SCAN": 3.79, "PBEsol": 3.92, "RPBE": 3.46, "spread": "0.46 eV, or 12% of their mean size"}, "rates": {"r²SCAN unstable mode, i THz": 3.4, "r²SCAN Vineyard prefactor from form 1, in the fixed cell, THz": 560.0, "log10 of the passages over one such saddle each way, per second, over the number of defects in the lowest form": {"100 °C": {"r²SCAN": -28.0, "PBEsol": -27.5, "RPBE": -23.9, "spread": 4.1}, "300 °C": {"r²SCAN": -13.1, "PBEsol": -12.7, "RPBE": -10.4, "spread": 2.7}, "400 °C": {"r²SCAN": -8.9, "PBEsol": -8.6, "RPBE": -6.7, "spread": 2.2}}}, "log10 of the defect's own diffusion coefficient at 300 °C, in cm²/s": {"r²SCAN": -27.3, "PBEsol": -27.0, "RPBE": -24.6}, "log10 of δD, in cm³/s": {"100 °C": {"r²SCAN": -58.6, "PBEsol": -60.3, "RPBE": -54.2, "spread": 6.1}, "300 °C": {"r²SCAN": -40.8, "PBEsol": -41.8, "RPBE": -37.9, "spread": 3.9}, "400 °C": {"r²SCAN": -35.8, "PBEsol": -36.7, "RPBE": -33.4, "spread": 3.3}}, "limiting saddle, in r²SCAN": {"moving atoms": [{"element": "Si", "off the straight line": 0.18, "neighbours": {"Si": "1 at 2.34, 1 at 2.36, 1 at 2.94", "Ti": "1 at 2.78"}, "Bader charge": -0.22}, {"element": "Ti", "off the straight line": 0.27, "neighbours": {"Si": "1 at 2.41, 1 at 2.58, 1 at 2.65, 2 at 2.78, 1 at 2.82, 1 at 3.10"}, "Bader charge": 1.32}, {"element": "Si", "off the straight line": 0.01, "neighbours": {"Si": "1 at 2.36", "Ti": "1 at 2.58, 1 at 2.59, 1 at 2.65"}, "Bader charge": -0.67}, {"element": "Si", "off the straight line": 0.18, "neighbours": {"Si": "1 at 2.40, 1 at 2.47, 1 at 2.54", "Ti": "1 at 2.60"}, "Bader charge": -0.16}], "structure": {"elements, in order": "Si60Ti24Si84Ti47", "positions": [[-5.2904, 18.3259, 6.5], [-5.2904, 15.1996, 6.866], [-5.2904, 22.0146, 8.4463], [-5.2904, 18.8883, 8.8123], [-5.2904, 16.6622, 9.6532], [-3.5269, 10.686, 6.5], [-3.5269, 7.5597, 6.866], [-3.5269, 14.3747, 8.4463], [-3.5269, 11.2484, 8.8123], [-3.5269, 9.0223, 9.6532], [-1.7635, 18.3259, 6.5], [-1.7635, 15.1996, 6.866], [-1.7635, 22.0146, 8.4463], [-1.7635, 18.8883, 8.8123], [-1.7635, 16.6622, 9.6532], [0.0, 25.9657, 6.5], [0.0, 22.8394, 6.866], [0.0, 29.6544, 8.4463], [0.0, 26.5281, 8.8123], [0.0, 24.302, 9.6532], [0.0, 10.686, 6.5], [0.0, 7.5597, 6.866], [0.0, 14.3747, 8.4463], [0.0, 11.2484, 8.8123], [0.0, 9.0223, 9.6532], [1.7635, 18.3259, 6.5], [1.7635, 15.1996, 6.866], [1.7635, 22.0146, 8.4463], [1.7635, 18.8883, 8.8123], [1.7635, 16.6622, 9.6532], [-7.0539, 10.686, 6.5], [3.5269, 22.8394, 6.866], [-7.0539, 14.3747, 8.4463], [-7.0539, 11.2484, 8.8123], [3.5269, 24.302, 9.6532], [1.7635, 3.0462, 6.5], [-8.8173, 15.1996, 6.866], [1.7635, 6.7349, 8.4463], [1.7635, 3.6086, 8.8123], [-8.8173, 16.6622, 9.6532], [3.5269, 10.686, 6.5], [3.5269, 7.5597, 6.866], [3.5269, 14.3747, 8.4463], [3.5269, 11.2484, 8.8123], [3.5269, 9.0223, 9.6532], [5.2904, 18.3259, 6.5], [5.2904, 15.1996, 6.866], [5.2904, 22.0146, 8.4463], [5.2904, 18.8883, 8.8123], [5.2904, 16.6622, 9.6532], [7.0539, 10.686, 6.5], [-3.5269, 22.8394, 6.866], [7.0539, 14.3747, 8.4463], [7.0539, 11.2484, 8.8123], [-3.5269, 24.302, 9.6532], [-1.7635, 3.0462, 6.5], [8.8173, 15.1996, 6.866], [-1.7635, 6.7349, 8.4463], [-1.7635, 3.6086, 8.8123], [8.8173, 16.6622, 9.6532], [-3.5269, 20.2562, 7.5185], [-3.5269, 16.958, 7.7938], [-1.7635, 12.6163, 7.5185], [-1.7635, 9.3181, 7.7938], [0.0, 20.2562, 7.5185], [0.0, 16.958, 7.7938], [1.7635, 27.896, 7.5185], [1.7635, 24.5978, 7.7938], [1.7635, 12.6163, 7.5185], [1.7635, 9.3181, 7.7938], [3.5269, 20.2562, 7.5185], [3.5269, 16.958, 7.7938], [-5.2904, 12.6163, 7.5185], [-5.2904, 9.3181, 7.7938], [-7.0539, 20.2562, 7.5185], [-7.0539, 16.958, 7.7938], [5.2904, 12.6163, 7.5185], [5.2904, 9.3181, 7.7938], [7.0539, 20.2562, 7.5185], [7.0539, 16.958, 7.7938], [-1.7635, 27.896, 7.5185], [-1.7635, 24.5978, 7.7938], [0.0, 4.9765, 7.5185], [0.0, 1.6783, 7.7938], [-3.5265, 21.1697, 10.0297], [-5.2787, 20.3323, 11.6428], [-5.1875, 17.1687, 12.0487], [-3.5363, 22.7068, 12.8046], [-3.5485, 19.5558, 13.1917], [-6.3605, 15.3276, 15.7595], [-2.4389, 17.0546, 14.5682], [-1.756, 13.5336, 10.0496], [-3.5135, 12.7037, 11.7157], [-3.5204, 9.6151, 11.9916], [-1.8755, 14.9338, 13.0091], [-1.6402, 11.8055, 13.2234], [-3.5624, 12.0418, 14.579], [-3.5176, 7.7526, 15.1399], [0.0038, 21.1644, 10.0287], [-1.7648, 20.3285, 11.6354], [-1.836, 17.1918, 12.0572], [-0.0053, 22.6999, 12.8144], [-0.0252, 19.5045, 13.261], [-1.531, 15.0872, 15.3747], [-4.7248, 17.7945, 14.469], [-8.8441, 13.532, 10.0244], [-0.0134, 28.0051, 11.6259], [-0.0109, 24.92, 11.9944], [-8.8279, 15.0869, 12.8642], [1.7218, 27.0835, 13.2528], [-0.0101, 26.4115, 14.816], [-0.021, 22.9623, 15.1155], [1.7714, 13.5436, 10.0338], [0.0208, 12.7364, 11.6088], [0.0166, 9.6311, 11.9946], [1.8002, 15.0877, 12.8237], [1.806, 11.8151, 13.2573], [0.0582, 11.134, 14.7982], [0.0115, 7.6747, 15.1168], [3.5248, 21.1708, 10.0392], [1.7401, 20.3497, 11.6473], [1.7865, 17.294, 11.9861], [3.5207, 22.7027, 12.8221], [3.5261, 19.4924, 13.2963], [1.7235, 18.7886, 14.7933], [1.8239, 15.3282, 15.1273], [-5.2957, 13.5325, 10.038], [-7.0954, 12.7187, 11.5743], [3.52, 24.9205, 11.9962], [-5.3983, 14.8507, 12.6868], [-5.4213, 11.7947, 13.1776], [-7.1108, 11.0887, 14.7794], [3.5306, 22.9542, 15.1146], [3.5241, 5.8867, 10.0258], [1.7811, 5.0727, 11.6316], [-8.8413, 17.2891, 11.9835], [3.534, 7.4217, 12.8151], [-7.0657, 19.518, 13.2339], [1.7722, 3.5059, 14.7929], [-8.6625, 15.3336, 15.2247], [5.297, 13.533, 10.0332], [3.541, 12.7253, 11.615], [3.5372, 9.6438, 11.9962], [5.2986, 15.0783, 12.8259], [5.2985, 11.8415, 13.273], [3.5439, 11.1268, 14.8043], [3.5629, 7.6714, 15.1166], [-3.527, 5.8932, 10.04], [5.2883, 20.3646, 11.6339], [5.3025, 17.2936, 11.9977], [-3.5234, 7.4247, 12.8398], [7.0586, 19.4898, 13.2819], [5.2966, 18.7893, 14.8126], [5.2918, 15.3178, 15.123], [8.8161, 13.5341, 10.0334], [7.0587, 12.7271, 11.6277], [-3.5269, 24.9331, 11.9958], [8.8341, 15.0689, 12.834], [-1.7666, 27.1216, 13.2882], [7.0512, 11.1423, 14.8074], [-3.5289, 22.9664, 15.1104], [0.0009, 5.8924, 10.0332], [-1.7592, 5.0854, 11.6318], [8.8254, 17.286, 12.0067], [0.0181, 7.4128, 12.8217], [0.0014, 4.2084, 13.2789], [-1.7556, 3.5054, 14.8131], [8.8353, 15.3196, 15.1302], [-3.5161, 18.5806, 10.6608], [-7.087, 15.3205, 10.9718], [-5.2809, 21.3415, 14.0589], [-1.7595, 10.9618, 10.6767], [-5.2891, 7.6679, 10.9869], [-1.7229, 9.2452, 13.8377], [-4.078, 14.7678, 14.698], [-0.0182, 18.5765, 10.6881], [-3.5257, 15.2847, 11.0163], [0.0781, 16.9028, 13.8348], [-1.7785, 21.3566, 14.0452], [1.7482, 26.2274, 10.6514], [-1.7642, 22.9345, 10.9758], [1.7402, 24.4976, 13.8216], [0.0234, 28.9417, 14.1048], [1.7724, 10.9603, 10.658], [-1.7599, 7.6706, 10.9907], [1.787, 9.2302, 13.833], [0.1264, 13.6489, 14.0717], [3.5332, 18.6079, 10.6695], [-0.0223, 15.3155, 11.031], [3.5479, 16.8976, 13.8263], [1.7515, 21.3117, 14.1093], [-5.2871, 10.9665, 10.6643], [1.7628, 22.9415, 10.9748], [-5.3103, 9.253, 13.8351], [-7.1283, 13.5791, 14.0078], [-7.0376, 18.5749, 10.6785], [-0.0008, 0.0323, 10.9845], [-7.0829, 16.9366, 13.7781], [1.7748, 6.0298, 14.0992], [5.2951, 10.9611, 10.6619], [1.7677, 7.6655, 10.9737], [5.2999, 9.2537, 13.8345], [3.5393, 13.6533, 14.0828], [7.058, 18.6054, 10.6669], [3.5369, 15.3111, 10.9738], [7.0612, 16.8868, 13.8422], [5.3051, 21.3214, 14.1034], [-1.7645, 26.2421, 10.6649], [5.287, 7.6559, 10.9735], [-1.7743, 24.5304, 13.8305], [7.0597, 13.6702, 14.0976], [-0.0052, 3.3309, 10.6647], [7.0624, 15.3096, 10.9873], [0.0248, 1.6142, 13.8695], [-1.7676, 6.0408, 14.0982]]}}}}, "in a cell of 90 sites, which isn't used": {"effective formation energy, eV": {"r²SCAN": 0.64, "PBEsol": 0.81, "RPBE": 0.62}, "migration barrier, eV": {"along [100]": {"r²SCAN": 2.51, "PBEsol": 2.45, "RPBE": 2.28}, "across [100]": {"r²SCAN": 3.07, "PBEsol": 3.2, "RPBE": 2.84}}}, "in a cell of 126 sites, which isn't used": {"effective formation energy, eV": {"r²SCAN": 0.63, "PBEsol": 0.8, "RPBE": 0.61}, "migration barrier, eV": {"along [100]": {"r²SCAN": 2.63, "PBEsol": 2.65, "RPBE": 2.45}, "across [100]": {"r²SCAN": 3.2, "PBEsol": 3.15, "RPBE": 2.89}}}, "for reference, copper's vacancy on (111), calculated alike": {"migration barrier, eV": {"r²SCAN": 0.74, "PBEsol": 0.75, "RPBE": 0.63}, "activation energy, with its formation, eV": {"r²SCAN": 1.61, "PBEsol": 1.68, "RPBE": 1.35}}, "doubts": ["Some of these results are doubtful; see the notes after them."], "notes_on_the_results": {"doubts": ["The potential's search left paths untried or unsettled that might be lower.", "We chose this cut among ideal ones. ", "In r²SCAN the Si adatom on (021) forms for under 0.15 eV, so in equilibrium this face wouldn't stay as it was cut."]}, "run_times": ["r²SCAN relaxation of the crystal, and its stresses in each functional, in the DFT code (6 atoms): 96 s on 16 vCPUs (AMD EPYC).", "r²SCAN relaxation of the clean face in the DFT code (18 atoms): 24 s on 16 vCPUs (AMD EPYC).", "r²SCAN relaxation (90 atoms): 33 s on 16 vCPUs (AMD EPYC).", "r²SCAN single point, with a search for lower electronic states, in the DFT code, 107 runs (89 to 216 atoms): 15 to 55 s each on one H200.", "PBEsol single point, with a search for lower electronic states, in the DFT code, 108 runs (89 to 216 atoms): 11 to 36 s each on one H200.", "RPBE single point, with a search for lower electronic states, in the DFT code, 106 runs (89 to 216 atoms): 12 to 32 s each on one H200.", "r²SCAN vibrations in the DFT code, 13 runs (89 to 216 atoms): 45 to 2,477 s each on one H200.", "search for forms and paths on a learned potential, 3 runs (89 to 215 atoms): 5,852 to 13,164 s each on 16 vCPUs (AMD EPYC).", "r²SCAN single points on proposed structures in the DFT code, 22 runs (89 to 215 atoms): 11 to 26 s each on one H200.", "r²SCAN relaxation, 63 runs (89 to 216 atoms): 9 to 22 s each on one H200.", "r²SCAN climbing-image elastic band in the DFT code, 85 runs (89 to 215 atoms): 19 to 211 s each on one H200.", "r²SCAN climbing-image elastic band in the DFT code, 2 runs (89 to 125 atoms): 26 to 34 s each on one H100.", "r²SCAN single point, with a search for lower electronic states, in the DFT code, 2 runs (89 atoms): 16 s each on one H100.", "RPBE single point, with a search for lower electronic states, in the DFT code, 3 runs (89 atoms): 14 to 17 s each on one H100.", "PBEsol single point, with a search for lower electronic states, in the DFT code (89 atoms): 13 s on one H100.", "r²SCAN climbing-image elastic band in the DFT code (125 atoms): 502 s on 16 vCPUs (AMD EPYC)."]}